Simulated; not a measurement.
{"formula": "La3Pd2Zn2Ge4", "space_group": "Immm", "property": "plasma frequency and Fermi velocity", "method": {"name": "r²SCAN", "program": "The DFT code and BoltzTraP2 26.3.1", "known_error": "In our tests on 28 metals, its plasma frequencies missed the measured ones by 13% in the median and were mostly too high, most of all in the magnets Fe and FeSn, at 1.7 and 2.6 times the measured."}, "notes": ["BoltzTraP2 interpolated the bands from 1149 irreducible k-points. The sums over the Fermi surface are at 300 K, without spin–orbit coupling. The plasma frequency is Drude's, unscreened. All electrons are taken to have one mean free path λ, which isn't calculated. Correlations that make electrons heavier are left out."], "values": {"plasma_frequency_eV": 2.62, "rms_fermi_velocity_1e5_m_per_s": 3.61, "resistivity_times_mean_free_path_1e-16_ohm_m2": 29.3, "lowest_plasma_frequency_eV": 1.71, "highest_plasma_frequency_eV": 2.99, "resistivity_times_mean_free_path_along_best_axis_1e-16_ohm_m2": 19.3, "resistivity_times_mean_free_path_along_worst_axis_1e-16_ohm_m2": 71.0}, "structure": {"cell": {"a": 4.193, "b": 4.352, "c": 25.848}, "sites": [["La", "2a", 0, 0, 0], ["La", "4j", 0.5, 0, 0.3538], ["Pd", "4j", 0.5, 0, 0.0957], ["Zn", "4i", 0, 0, 0.2501], ["Ge", "4i", 0, 0, 0.4514], ["Ge", "4j", 0.5, 0, 0.1924]], "relaxed_in": "r²SCAN", "starting_structure": "a calculated one from the Open Quantum Materials Database"}, "ground_state": {"method": "r²SCAN", "program": "dft", "energy_above_hull_meV_per_atom": 5, "magnetic_order": "none"}, "notes_on_the_results": {"notes": ["The plasma frequency is 2.99 eV along a, 2.96 along b and 1.71 along c, with a root mean square of 2.62. On their own k-mesh, these sums have 0.43 states per eV and atom at the Fermi level.", "The resistivity times λ is 19.3 × 10⁻¹⁶ Ω m² along a, 27.4 along b and 71.0 along c, with a harmonic mean of 29.3."]}, "run_times": {"this_property": ["r²SCAN single point with band energies, 7 runs (11 atoms, 200 k-points): from 12 s (bands at 75 k-points) to 46 s (bands at 1,149 k-points) on 16 vCPUs (AMD EPYC), summing to 3.0 min.", "BoltzTraP2, band interpolation and Boltzmann transport, 4 runs (11 atoms, 9 bands): from 3 s (174 irreducible k-points) to 8 s (1,149 irreducible k-points) on 4 vCPUs (AMD EPYC), summing to 20 s.", "Together these used 50 vCPU-minutes."]}}